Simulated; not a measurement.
{"formula": "CuSnAs2", "space_group": "I-42d", "property": "band gap", "method": {"name": "HSE06, without phonons or spin–orbit coupling", "program": "dft", "known_error": "In our tests HSE06 closed several narrow gaps, of up to 0.3 eV, and an optical one of 0.75 eV. A zero can also be false where the real crystal has a lower symmetry."}, "values": {"band_gap_eV": 0.0, "band_gap_with_spin_orbit_eV": null}, "structure": {"cell": {"a": 5.748, "c": 11.533}, "sites": [["Cu", "4a", 0, 0, 0], ["Sn", "4b", 0, 0, 0.5], ["As", "8d", 0.2076, 0.25, 0.125]], "relaxed_in": "r²SCAN", "starting_structure": "a calculated one from the Alexandria database"}, "ground_state": {"method": "r²SCAN", "program": "dft", "energy_above_hull_meV_per_atom": 41, "band_gap_eV": 0.0, "band_gap_with_spin_orbit_eV": 0.0, "magnetic_order": "none"}, "notes_on_the_results": {"notes": ["HSE06 with spin–orbit coupling wasn't run, since so plain a metal would have no gap with it either."]}, "run_times": {"this_property": ["HSE06 single point with band energies (8 atoms, 75 k-points, bands at 9 k-points): 30 s on 16 vCPUs (AMD EPYC)."]}}